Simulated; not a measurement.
{"formula": "Ba3In2PuO9", "space_group": "P-3m1", "property": "magnetic ground state among collinear orders", "method": {"name": "r²SCAN+U (U = 1 eV on Pu)", "program": "dft", "known_error": "Our tests don't give its error for the magnetic order of a compound of Np or Pu, and it can choose the wrong order, or give one to a crystal that really has none."}, "notes": ["The moments are spins alone, and a site's is that within a sphere whose radius is about 0.4 of its atom's shortest bond.", "A label such as O2 counts that element's sites, in the structure's order.", "The values with spin–orbit coupling rest on a further run, with no atom moved and the spins started along c. All the others leave it out. A small change in an actinide's spin doesn't show that the coupling matters little.", "The moments on plutonium are the spins alone, without the orbital moment, which opposes the spin and is usually as large or larger. The real moments on plutonium, and their order, may be quite different, or they may vanish.", "With spin–orbit coupling a gap in r²SCAN+U is usually too narrow, so it needn't be nearer the real one than the gap without.", "The nearest spins form triangles, whose three spins can't all be opposed. So a non-collinear order, which this search leaves out, may be lower."], "caution": "Some of these results are doubtful; see the notes after them.", "structure": {"cell": {"a": 5.991, "c": 7.393}, "sites": [["Ba", "1a", 0, 0, 0], ["Ba", "2d", "1/3", "2/3", 0.3061], ["In", "2d", "1/3", "2/3", 0.8392], ["Pu", "1b", 0, 0, 0.5], ["O", "3e", 0.5, 0, 0], ["O", "6i", 0.1619, 0.8381, 0.6619]], "relaxed_in": "r²SCAN+U (U = 1 eV on Pu)", "starting_structure": "a calculated one from the Alexandria database"}, "values": {"magnetic_order": "antiferromagnetic", "kind_of_order_is_decided_in_this_method": true, "net_moment_μB_per_formula_unit": 0.0, "site_moments_μB": {"Pu": [2.13, -2.13], "O2": [0.07, -0.07]}, "with_spin_orbit": {"sizes_of_spin_moments_μB": {"Pu": 1.98}}, "without_it_on_the_same_k_points": {"sizes_of_spin_moments_μB": {"Pu": 2.13}}, "list_of_orders": [{"order": "the ground state's order (spins opposed in 2/3 of the Pu–Pu pairs at 5.99 Å and none at 7.39 Å)", "energy_meV_per_magnetic_atom": -5.7}, {"order": "spins opposed in 2/3 of the Pu–Pu pairs at 5.99 Å and all at 7.39 Å", "energy_meV_per_magnetic_atom": -5.7}, {"order": "spins opposed in none of the Pu–Pu pairs at 5.99 Å and all at 7.39 Å", "energy_meV_per_magnetic_atom": -1.0}, {"order": "parallel spins", "energy_meV_per_magnetic_atom": 0}]}, "ground_state": {"method": "r²SCAN+U", "program": "dft", "energy_above_hull_meV_per_atom": 0}, "notes_on_the_results": {"notes": ["By their coarse meshes of k-points, the list's energies can be several meV off.", "Spins are opposed in 2/3 of the Pu–Pu pairs at 5.99 Å and in none at 7.39 Å. The spins form alternating (100) layers, 5.2 Å apart.", "This is the lowest state found from five collinear starts. The list's distances and energies, per Pu, are from rougher runs with fewer k-points, on the structure relaxed from parallel spins. With the full k-points, and relaxed only where that promised a gain, this state lies 5.7 meV per Pu below parallel spins. Relaxing this order promised next to no gain, so its structure is the one to which the parallel start relaxed. The list leaves out the state without moments, which lies at +409.", "The electrons with a U may settle in several states, and this is the lowest that a search found in this cell. A run that starts from free atoms' orbitals, with high parallel spins, ends instead in a metal. That lies 23 meV per atom above the lowest state that a search of the orbitals finds, with both on a starting guess that a learned potential had relaxed and DFT hadn't."]}}